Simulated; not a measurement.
{"formula": "Zr2Se3S3", "space_group": "Pm", "property": "band gap", "method": {"name": "HSE06, without phonons or spin–orbit coupling, but for the values that name the coupling", "program": "dft", "known_error": "In our tests on 150 semiconductors to which it gave 1 to 4 eV, HSE06 missed the measured gap by 0.3 eV on average, and was up to about 1 eV too narrow in ionic ones."}, "notes": ["In our tests on 16 gaps under 4 eV, HSE06 with the coupling was 0.2 eV narrower than measured on average, and it can be 1 eV narrower in an ionic crystal.", "Coordinates of k are in the reciprocal axes of the conventional cell."], "values": {"band_gap_eV": 1.27, "gap_type": "indirect", "valence_top_at": "Γ", "conduction_bottom_at": "zone-boundary point k = (0, 0, 0.5)", "least_direct_gap_eV": 1.34, "least_direct_gap_at": "zone-boundary point k = (0, 0, 0.5)", "band_gap_with_spin_orbit_eV": 1.22}, "structure": {"cell": {"a": 5.344, "b": 3.707, "c": 9.338, "beta": 97.82}, "sites": [["Zr", "1a", 0, 0, 0], ["Zr", "1b", 0.4259, 0.5, 0.6782], ["Se", "1a", 0.1746, 0, 0.495], ["Se", "1a", 0.4753, 0, 0.8962], ["Se", "1b", 0.9498, 0.5, 0.7826], ["S", "1a", 0.5941, 0, 0.5193], ["S", "1b", 0.2358, 0.5, 0.1633], ["S", "1b", 0.8482, 0.5, 0.1671]], "relaxed_in": "r²SCAN+rVV10", "starting_structure": "a calculated one from the Materials Project"}, "ground_state": {"method": "r²SCAN+rVV10", "program": "dft", "energy_above_hull_meV_per_atom": 50, "band_gap_eV": 0.87, "magnetic_order": "none"}, "notes_on_the_results": {"notes": ["The gap with spin–orbit coupling is HSE06's, less the 0.05 eV that the coupling takes from the gap in r²SCAN on this structure."]}, "run_times": {"this_property": ["HSE06 single point with band energies (8 atoms, 80 k-points, bands at 5 k-points): 27 s on 16 vCPUs (AMD EPYC).", "r²SCAN single point, 2 runs (8 atoms): 10 s (48 k-points) and 21 s (210 k-points) on 4 vCPUs (AMD EPYC).", "r²SCAN single point with band energies (8 atoms, 126 k-points, bands at 219 k-points): 12 s on 16 vCPUs (AMD EPYC).", "r²SCAN single point with band energies (8 atoms, 126 k-points, bands at 42 k-points): 19 s on 4 vCPUs (AMD EPYC).", "r²SCAN+SOC single point with band energies (8 atoms, 80 k-points, with a search for the band edges over many further k-points): 39 s on 16 vCPUs (AMD EPYC).", "Together these used 24 vCPU-minutes.", "Of these, the runs added for a study of the band edges with spin–orbit coupling (methods run: r²SCAN, r²SCAN+SOC) used 17 vCPU-minutes.", "A calculation may also rest on runs that weren't added for it."]}}